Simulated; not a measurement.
{"formula": "Zr2Ni2Si3", "space_group": "Cmcm", "property": "band gap", "method": {"name": "HSE06, without phonons or spin–orbit coupling", "program": "dft", "known_error": "In our tests HSE06 closed several narrow gaps, of up to 0.3 eV, and an optical one of 0.75 eV. A zero can also be false where the real crystal has a lower symmetry."}, "values": {"band_gap_eV": 0.0}, "structure": {"cell": {"a": 3.863, "b": 16.564, "c": 6.412}, "sites": [["Zr", "4c", 0, 0.0517, 0.25], ["Zr", "4c", 0, 0.8447, 0.25], ["Ni", "8f", 0, 0.3063, 0.554], ["Si", "4c", 0, 0.2218, 0.25], ["Si", "8f", 0, 0.4347, 0.0627]], "relaxed_in": "r²SCAN", "starting_structure": "a calculated one from the Alexandria database"}, "ground_state": {"method": "r²SCAN", "program": "dft", "energy_above_hull_meV_per_atom": 48, "band_gap_eV": 0.0, "magnetic_order": "none"}, "run_times": {"this_property": ["HSE06 single point with band energies (14 atoms, 135 k-points, bands at 12 k-points): 6.5 min on 16 vCPUs (Intel Xeon)."]}}